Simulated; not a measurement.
{"formula": "LiHg2IO6", "space_group": "R-3", "property": "Bader charges", "method": {"name": "r²SCAN, with Bader's analysis of the density", "program": "our DFT code", "known_error": "In our tests on over 100 crystals, our DFT code's and VASP's mean charges of an element differed by 0.01 e in the median, and by about 0.3 e at most, in perchlorates, where our DFT code's match a calculation with all the electrons."}, "notes": ["A Bader charge is not an oxidation state: in a salt it's usually smaller, and in an alloy it also counts how the atoms share the space.", "Our own script averages the atoms' charges, and gives any maximum of the density on a bond between two like atoms of a non-metal or metalloid to those atoms.", "The values leave out spin–orbit coupling.", "The remaining notes are on the crystal's structure and ground state.", "The gap in r²SCAN is typically 20 to 30% too narrow, by our tests."], "structure": {"cell": {"a": 5.523, "c": 13.761}, "sites": [["Li", "3a", 0, 0, 0], ["Hg", "6c", 0, 0, 0.2506], ["I", "3b", 0, 0, 0.5], ["O", "18f", 0.0301, 0.418, 0.2462]], "relaxed_in": "r²SCAN", "starting_structure": "a calculated one from the Alexandria database"}, "values": {"mean_charges_e": {"Li": 0.92, "Hg": 1.15, "I": 3.58, "O": -1.13}, "mean_basin_volumes_Å3": {"Li": 3.3, "Hg": 17.4, "I": 8.4, "O": 12.4}}, "ground_state": {"method": "r²SCAN", "program": "our DFT code", "energy_above_hull_meV_per_atom": 0, "magnetic_order": "none"}, "run_times": {"this_property": ["Our DFT code, r²SCAN single point with Bader charges (10 atoms, 7×7×7 k-mesh): 20 s on 4 vCPUs (Intel Xeon)."]}}